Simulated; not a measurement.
{"formula": "Ti6VBi", "space_group": "Amm2", "property": "electric field gradients and quadrupole couplings", "method": {"name": "r²SCAN", "program": "dft", "known_error": "In our tests on 74 crystals, none a known magnet or with a U, 83 quadrupole couplings lay typically 10% from the measured ones, but small ones can be far off, and in four salts with nearly degenerate d orbitals Fe's Mössbauer splittings were mostly 1.6 to 3 times too large."}, "notes": ["The gradients are for atoms at rest. Vzz is the tensor's principal value of largest size. A coupling is the size of eQVzz/h, for the isotope's tabulated quadrupole moment Q (Stone, IAEA, INDC(NDS)-0833, 2021, and for Bi arXiv:2503.19488). A site's number counts its element's sites in the structure's order. The gradients are calculated with harder PAW data than usual, which can change the gradients at elements other than Bi by about a tenth.", "Spin–orbit coupling is left out, which can move the gradients at and beside Bi. In our tests it moved some heavy elements' by next to nothing, and Bi's in Bi₂Se₃ by over half.", "The gradients are those of the magnetic state, whose order, uneven filling of the orbitals or slight distortion can give a site a gradient or an asymmetry that the structure's symmetry forbids. Where it makes a site's atoms differ, the largest is given. An NQR line leaves out the hyperfine field of that order, which would split it.", "The remaining notes are on the crystal's structure and ground state.", "r²SCAN can give a metal moments that are too large, or that the real one lacks, and can choose the wrong order."], "caution": "Some of these results are doubtful; see the notes after them.", "structure": {"cell": {"a": 4.657, "b": 6.501, "c": 9.512}, "sites": [["Ti", "2a", 0, 0, 0], ["Ti", "2b", 0.5, 0, 0.2416], ["Ti", "4d", 0, 0.2291, 0.2444], ["Ti", "4e", 0.5, 0.2291, 0.5023], ["V", "2a", 0, 0, 0.4879], ["Bi", "2b", 0.5, 0, 0.7627]], "relaxed_in": "r²SCAN", "starting_structure": "a calculated one from the Alexandria database"}, "values": {"sites": {"Ti1": {"Vzz_1e21_V_per_m2": -2.62, "asymmetry": 0.22, "isotope": "49Ti", "quadrupole_coupling_size_MHz": 15.6, "highest_NQR_line_MHz": 3.34}, "Ti2": {"Vzz_1e21_V_per_m2": 6.91, "asymmetry": 0.21, "isotope": "49Ti", "quadrupole_coupling_size_MHz": 41.3, "highest_NQR_line_MHz": 8.81}, "Ti3": {"Vzz_1e21_V_per_m2": -2.18, "asymmetry": 0.91, "isotope": "49Ti", "quadrupole_coupling_size_MHz": 13.0, "highest_NQR_line_MHz": 2.54}, "Ti4": {"Vzz_1e21_V_per_m2": 3.52, "asymmetry": 0.41, "isotope": "49Ti", "quadrupole_coupling_size_MHz": 21.0, "highest_NQR_line_MHz": 4.42}, "V": {"Vzz_1e21_V_per_m2": -2.77, "asymmetry": 0.53, "isotope": "51V", "quadrupole_coupling_size_MHz": 3.48, "highest_NQR_line_MHz": 0.724}, "Bi": {"Vzz_1e21_V_per_m2": -4.19, "asymmetry": 0.54, "Vzz_axis": "along c", "isotope": "209Bi", "quadrupole_coupling_size_MHz": 42.8, "highest_NQR_line_MHz": 6.95}}}, "ground_state": {"method": "r²SCAN", "program": "dft", "energy_above_hull_meV_per_atom": 53, "magnetic_order": "antiferromagnetic"}, "notes_on_the_results": {"notes": ["By Löwdin's projections, Bi's p orbital along the axis of Vzz holds 1.31 electrons, and the two across it 1.31 each on average. These counts move charge from anions to cations, so they compare only between sites with like neighbours, and to about 0.03 electron. In our tests an imbalance of under 0.2 electron followed the gradient poorly.", "At Ti1, Ti2, Ti3, Ti4 and V, a coarser mesh of k-points may change the gradient by up to a quarter, or by 0.04 × 10²¹ V/m² where it is small.", "Where the asymmetry is near 1, Vzz's sign and axis say little."]}, "run_times": {"this_property": ["r²SCAN single point with electric field gradients, 2 runs (16 atoms, spin-polarised, 800 eV cutoff): 2.4 min (700 k-points) and 2.9 min (320 k-points) on 16 vCPUs.", "r²SCAN single point (16 atoms, 320 k-points, spin-polarised): 2.2 min on 16 vCPUs (Intel Xeon).", "Together these used 2.0 vCPU-hours."]}}